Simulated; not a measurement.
{"formula": "LiBaSbS3", "space_group": "Pbam", "property": "Mössbauer parameters", "of": {"nucleus": "121Sb"}, "method": {"name": "r²SCAN+rVV10", "program": "dft", "known_error": "In our tests its isomer shifts missed 16 measured ones by 0.5 mm/s on average, and its quadrupole couplings missed 83 measured ones of various elements, three of them Sb's, by 10% in the median."}, "notes": ["The parameters are for atoms at rest. Velocities are for the γ ray of 37.13 keV. The coupling is eQVzz, for the ground level's tabulated quadrupole moment Q of −543 mb (Stone, IAEA, INDC(NDS)-0833, 2021). A site's number counts its element's sites in the structure's order.", "The isomer shift is against InSb, from the density at the nucleus by a straight line that is fitted to the measured shifts of 16 sites. In our tests that line put InSb itself at +0.47 mm/s, and not at zero. How well it ranks similar crystals hasn't been tested.", "Spin–orbit coupling is left out, which can move the gradients at and beside Sb. In our tests it moved some heavy elements' by next to nothing, and Bi's in Bi₂Se₃ by over half.", "The remaining notes are on the crystal's structure and ground state.", "The gap in r²SCAN+rVV10 is typically 20 to 30% too narrow, by our tests."], "structure": {"cell": {"a": 11.675, "b": 12.204, "c": 8.768}, "sites": [["Li", "8i", 0.2347, 0.1873, 0.245], ["Ba", "4g", 0.0057, 0.3331, 0], ["Ba", "4h", 0.1736, 0.9796, 0.5], ["Sb", "4g", 0.1995, 0.9655, 0], ["Sb", "4h", 0.0016, 0.2873, 0.5], ["S", "4g", 0.236, 0.7683, 0], ["S", "4h", 0.2084, 0.7254, 0.5], ["S", "8i", 0.0259, 0.1568, 0.2906], ["S", "8i", 0.1656, 0.5066, 0.205]], "relaxed_in": "r²SCAN+rVV10", "starting_structure": "a measured one from the Crystallography Open Database"}, "values": {"sites": {"Sb1": {"isomer_shift_mm_per_s": -3.13, "quadrupole_coupling_mm_per_s": 12.06, "Vzz_1e21_V_per_m2": -27.5, "asymmetry": 0.13, "Vzz_axis": "at 56° to its shortest bond (to S)"}, "Sb2": {"isomer_shift_mm_per_s": -2.99, "quadrupole_coupling_mm_per_s": 11.79, "Vzz_1e21_V_per_m2": -26.9, "asymmetry": 0.15, "Vzz_axis": "at 57° to its shortest bond (to S)"}}, "mean_isomer_shift_mm_per_s": -3.06}, "ground_state": {"method": "r²SCAN+rVV10", "program": "dft", "energy_above_hull_meV_per_atom": 0, "magnetic_order": "none"}, "notes_on_the_results": {"notes": ["By Löwdin's projections, Sb1's valence shell holds 1.73 s and 2.51 p electrons, of which the p orbital along the axis of Vzz holds 1.05 electrons, and the two across it 0.73 each on average; Sb2's valence shell holds 1.72 s and 2.52 p electrons, of which the p orbital along the axis of Vzz holds 1.05 electrons, and the two across it 0.74 each on average. These counts move charge from anions to cations, so they compare only between sites with like neighbours, and to about 0.03 electron. In our tests such counts followed large changes of a gradient, but not always those of about 10%. In a few test crystals an s electron was worth about −19 mm/s of shift, and a p electron +1."]}, "run_times": {"this_property": ["r²SCAN+rVV10 single point with electric field gradients (48 atoms, 54 k-points): 41 s on 16 vCPUs (AMD EPYC).", "r²SCAN+rVV10 single point (48 atoms, 54 k-points): 70 s on 16 vCPUs (AMD EPYC).", "Together these used 30 vCPU-minutes."]}}